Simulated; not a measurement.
{"formula": "LaPS", "space_group": "Pnma", "property": "self-trapping of a carrier as a small polaron", "of": {"carrier": "electron"}, "method": {"name": "r²SCAN supercell at one k-point, searched from several distortions in PBEsol, with the carrier's self-interaction avoided by taking its energy from an orbital of the distorted, neutral cell and its forces from a run with a twentieth of it, and corrected for the cell's size", "program": "VASP 6.6.1, with our DFT code for the permittivities, and pydefect 0.10.1 for the correction", "known_error": "In 34 cases in oxides and halides, of which only three were free holes, it agreed with measurement on whether a carrier traps itself."}, "caution": "Some of these results are doubtful; see the notes after them.", "values": {"trapping_energy_eV": 0.0}, "structure": {"cell": {"a": 5.737, "b": 5.636, "c": 17.342}, "sites": [["La", "4c", 0.0163, 0.25, 0.1374], ["La", "4c", 0.483, 0.25, 0.8504], ["P", "8d", 0.1879, 0.0497, 0.503], ["S", "4c", 0.0144, 0.25, 0.311], ["S", "4c", 0.4876, 0.25, 0.6801]], "relaxed_in": "r²SCAN", "starting_structure": "a calculated one from the Materials Project"}, "ground_state": {"method": "r²SCAN", "program": "our DFT code", "energy_above_hull_meV_per_atom": 0, "magnetic_order": "none"}, "notes_on_the_results": {"notes": ["The supercell has 96 atoms, and its images lie 11.5 Å apart. In that cell, at one mean-value k-point, away from Γ, VASP relaxed four starting distortions with PBEsol, and then with r²SCAN the lowest that stayed localised and the likeliest that didn't. In r²SCAN, at that k-point, the undistorted cell's lowest empty orbital is 90% on La and 6% on P, counting only what lies within spheres about the atoms, which would miss much of it if it is s-like. The electron's level is the energy of the lowest empty orbital of the distorted, neutral cell.", "A localised electron is only metastable, and costs 0.46 eV more than a free one at the conduction-band bottom. So the trapping energy is given as 0. Its level lies 0.05 eV above that edge, and the distortion costs 0.41 eV.", "12% of its orbital is on one P, with 23% in all on three more P, up to 4.6 Å away. The first P's 2 bonds to P, of 2.22 to 2.25 Å, change by between −0.02 and +0.21 Å, and its 4 bonds to La, of 3.01 to 3.35 Å, change by between −0.10 and +0.01 Å.", "These energies already include pydefect's correction for the cell's small size, mostly for the ions' polarisation beyond it. It lowers the electron's energy by 0.08 eV and deepens its level by 0.15 eV, but those parts depend on the supercell, and only the totals belong to the crystal. The correction uses a high-frequency permittivity of 8.6 to 10.0 by axis, and a static permittivity of 16.2 to 17.2 by axis.", "A starting distortion around a single atom was calculated for La, and for no other element. Much of the conduction-band bottom lies on La, whose 4f levels r²SCAN puts too low, so the result is less certain than usual.", "The remaining notes are on the crystal's structure and ground state.", "Learned potentials relaxed some other structures of this formula and put them higher, and DFT didn't calculate them, so one may still be lower.", "In r²SCAN, a gap as narrow as this crystal's is often half the real one, or less."]}, "run_times": {"this_property": ["Our DFT code, r²SCAN single point (24 atoms, 18 k-points): 19 s on 4 vCPUs (AMD EPYC).", "Our DFT code, r²SCAN DFPT Γ-point phonons, permittivity and Born charges with their ground state (24 atoms, 50 k-points, further k-points of its own for the field's response): 3.5 min on 16 vCPUs (AMD EPYC).", "pydefect, finite-size charge corrections, 3 runs: 4 to 11 s each on 4 vCPUs (AMD EPYC), summing to 23 s."]}}